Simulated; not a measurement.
{"series": "Sn adatoms on faces of Nb", "what_changes": "the face", "about": "These values are gathered from the members' own records, and the series may have further members that aren't given here. A pair of members is compared in the methods that have both. The methods disagree on it if two put it in opposite orders, each by more than any stated margin, and it's otherwise too close to tell if one is within that margin. Signs are counted likewise. A percentage is null where the mean size is within the margin. Agreement between methods doesn't show that they're right.", "quantities": [{"quantity": "barrier for hopping, in the easiest direction, in eV", "methods_and_checks": ["Plane-wave PAW in the DFT code. Sites and paths were searched on a learned potential that was corrected to each member's first method, and were converged in every semilocal one, while any hybrid's values are single points. A barrier for hopping is the highest saddle on the lowest route that was found from the adatom's lowest site to a copy of it, less that site's energy. On flat faces, mostly of metals, r²SCAN+rVV10's barriers have a median error of 26% against 87 measurements, which misses our mark of 20%."], "members": [{"member": "Nb(100)", "r²SCAN+rVV10": 1.499, "PBEsol": 1.405, "RPBE": 1.329}, {"member": "Nb(110)", "r²SCAN+rVV10": 0.261, "PBEsol": 0.277, "RPBE": 0.231}], "agreement": {"margin": 0.02, "all methods": {"on_each_member's_sign": {"agree": 2, "disagree": 0}, "on_each_pair's_order": {"agree": 1, "disagree": 0}}, "PBEsol against r²SCAN+rVV10": {"on_each_member's_sign": {"agree": 2, "disagree": 0}, "on_each_pair's_order": {"agree": 1, "disagree": 0}, "mean_difference": -0.039, "mean_absolute_difference_as_percent_of_the_mean_size": 6.3, "mean_absolute_difference_in_changes_between_members_as_percent_of_their_mean_size": 8.9}, "RPBE against r²SCAN+rVV10": {"on_each_member's_sign": {"agree": 2, "disagree": 0}, "on_each_pair's_order": {"agree": 1, "disagree": 0}, "mean_difference": -0.1, "mean_absolute_difference_as_percent_of_the_mean_size": 11.4, "mean_absolute_difference_in_changes_between_members_as_percent_of_their_mean_size": 11.3}}}, {"quantity": "adsorption energy, in eV", "methods_and_checks": ["Plane-wave PAW in the DFT code. Sites and paths were searched on a learned potential that was corrected to each member's first method, and were converged in every semilocal one, while any hybrid's values are single points. An adsorption energy is from the clean slab and the free atom, and is negative where the atom binds. Against 26 measured adsorption energies of metal atoms, nearly all on metals, r²SCAN+rVV10's median error is 26% (0.53 eV; always guessing the measured median gives 15%), and it binds too strongly in 21. That misses our mark of 10%."], "members": [{"member": "Nb(100)", "r²SCAN+rVV10": -5.373, "PBEsol": -5.376, "RPBE": -4.425}, {"member": "Nb(110)", "r²SCAN+rVV10": -4.212, "PBEsol": -4.279, "RPBE": -3.489}], "agreement": {"margin": 0.02, "all methods": {"on_each_member's_sign": {"agree": 2, "disagree": 0}, "on_each_pair's_order": {"agree": 1, "disagree": 0}}, "PBEsol against r²SCAN+rVV10": {"on_each_member's_sign": {"agree": 2, "disagree": 0}, "on_each_pair's_order": {"agree": 1, "disagree": 0}, "mean_difference": -0.035, "mean_absolute_difference_as_percent_of_the_mean_size": 0.7, "mean_absolute_difference_in_changes_between_members_as_percent_of_their_mean_size": 5.5}, "RPBE against r²SCAN+rVV10": {"on_each_member's_sign": {"agree": 2, "disagree": 0}, "on_each_pair's_order": {"agree": 1, "disagree": 0}, "mean_difference": 0.836, "mean_absolute_difference_as_percent_of_the_mean_size": 17.4, "mean_absolute_difference_in_changes_between_members_as_percent_of_their_mean_size": 19.4}}}]}